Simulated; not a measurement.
{"step": "As–As + NH₃ → As–NH₂ + H–As", "site": "one of the stack's own As–As bonds", "place": "1.0 Å into the GaAs from interface 1, the upper As-terminated (001) face of GaAs under Al₂O₃", "stack": "Al₂O₃ on As-terminated GaAs(001)", "series": ["the reactions of one bond (at As97–As100, one of the stack's own As–As bonds) in a stack of Al₂O₃ on As-terminated GaAs(001), by the reagent"], "model": "The clean cell has 242 atoms and is 11.3 × 11.3 Å in the plane. It repeats 19 Å of GaAs and 12 Å of amorphous Al₂O₃, with no vacuum. The cell is a periodic stack of 19 Å of GaAs(001), at its own r²SCAN lattice in the plane, and 12 Å of amorphous Al₂O₃, of about 3.1 g/cm³. The channel's two faces have 12 As–Al and 4 As–H bonds, and 4 As–As between their own atoms. The film has just enough oxygen to close every shell. The learned potentials NEP89 and PET-MAD melted the film and cooled it over about 110 ps, with restraints that kept the faces' chosen bonds, the layers and a small dipole, and kept it from crystallising. It was chosen from several such quenches for a clean gap and a weak field in the channel, in r²SCAN. r²SCAN made and undid 24 defects in it, to let it settle, and relaxed its atoms and its period. A real interface has many local structures, and this is only one model. Its faces' As was allowed to bond to the film's metal but not to O, which sets a large dipole. Eight As atoms there are threefold. In HSE06 the film's bands, and probably its defects' levels with them, lie 1.0 eV lower against the channel than on a cation-terminated (001) face, and the barrier for electrons is 0.4 eV in place of 1.4. Measured barriers are nearer the latter.", "method": "Plane-wave PAW DFT in our DFT code, with waves that fade out about a cutoff of 510 eV and end at 561, the one k-point (¼, ¼, ¼) and 0.01 eV of Gaussian smearing. A model of springs sketched routes for this step, with its possible partners and the sides from which they meet. PET-MAD and another learned potential followed those, and proposed 7 routes. The meta-GGA r²SCAN took a single point at each one's top, and relaxed the ends of the lowest 5, with all atoms free in a fixed lattice. It ran a climbing-image nudged elastic band of five inner images on 1 of them. The screened hybrid HSE06 then relaxed that route's ends and band again. The values in the double range-separated hybrid HISS are single points on HSE06's structures. The values in r²SCAN+rVV10 and the GGA RPBE are single points on r²SCAN's structures. The periodic images of each stage's fitted dipole are removed by this study's own model of layered dielectrics. Every functional's start, top and end were solved with a search for lower electronic states. This is one step at one site of one model, and another mechanism can be lower. The energies have no vibrations, tunnelling or temperature.", "known_errors": "Against 10 measured activation energies of H₂'s reaction with dangling bonds and of the H's loss, with zero-point terms, HSE06 was 0.35 eV off on average (16% of their size). That missed our marks, but beat predicting no change between like cases. The others' mean misses were: HISS 0.36 eV (17%), r²SCAN 0.39 eV (18%). At the Si and Ge of a channel, its barriers counted from H₂ in the gas were on average 0.33 eV too low (21%), and its energies to free an H atom 0.48 eV too high (18%). Some of the measured barriers count from H₂ dissolved in the oxide, which could move that first error by 0.1 eV (6%) either way. Those are all in Si, SiGe, SiC or SiO₂, and no other material's, passivant's or step's energy was checked. In 162 cases drawn at random, a wider search from another seed found a top over 0.1 eV lower in r²SCAN for 11, by up to 1.05 eV (65% of its barrier). In 124 cases, VASP's r²SCAN barrier on the same structures differed by 0.01 eV on average (0.9%).", "notes": ["In r²SCAN another route's end, with the products placed otherwise, lies 0.14 eV under this one's, so the barrier from there is that much higher."], "conventions": "The reaction energy is the end's less the start's. Each is this route's own local minimum, with the reactants or the products side by side, and their lowest form can lie well under it. Atoms keep their numbers in the clean stack, but for added ones and the site's own H, which follow those, and z runs across the layers. Each near atom is given in one periodic image, so a bond may cross the cell's edge. An IAO charge is an atom's charge in our DFT code's intrinsic atomic orbitals.", "bonds_in_HSE06": {"broken": ["Ga90–As97", "As97–As100", "N243–H246"], "formed": ["As97–Al127", "As97–N243", "As100–H246"]}, "barrier_eV": {"HSE06": 2.15, "HISS": 2.32, "r²SCAN": 1.96, "r²SCAN+rVV10": 1.94, "RPBE": 1.73}, "reverse_barrier_eV": {"HSE06": 0.11, "HISS": 0.11, "r²SCAN": 0.05, "r²SCAN+rVV10": 0.05, "RPBE": 0.04}, "reaction_energy_eV": {"HSE06": 2.04, "HISS": 2.22, "r²SCAN": 1.91, "r²SCAN+rVV10": 1.89, "RPBE": 1.7}, "eV over the neutral site alone and NH₃ in the gas": {"start": {"HSE06": -0.55, "HISS": -0.7, "r²SCAN": -0.73, "r²SCAN+rVV10": -0.99, "RPBE": 0.26}, "top": {"HSE06": 1.6, "HISS": 1.63, "r²SCAN": 1.22, "r²SCAN+rVV10": 0.95, "RPBE": 1.99}, "end": {"HSE06": 1.5, "HISS": 1.52, "r²SCAN": 1.18, "r²SCAN+rVV10": 0.9, "RPBE": 1.96}}, "agreement_of_the_functionals": {"spread_of_the_barrier": "0.59 eV, or 27% of HSE06's barrier", "all_give_the_reaction_energy_one_sign": true}, "paths": {"HSE06": {"distance_along_it_angstrom": [0.0, 3.02, 4.81, 7.09, 9.38, 12.12, 12.74], "uncorrected_energy_eV": [0.0, 0.7, 0.78, 1.37, 1.18, 2.16, 2.06], "lengths_angstrom": {"Ga90–As97": [2.51, 2.53, 2.52, 2.54, 2.53, 2.7, 2.92], "As97–As100": [2.55, 4.58, 5.07, 4.6, 4.64, 4.02, 3.85], "As97–Al127": [3.22, 3.43, 3.54, 3.52, 3.56, 2.9, 2.75], "As97–N243": [3.39, 4.0, 3.8, 4.26, 4.05, 2.52, 2.11], "As100–H246": [3.45, 2.41, 2.29, 1.52, 1.52, 1.53, 1.53], "N243–H246": [1.03, 1.02, 1.04, 2.9, 2.95, 2.7, 2.62]}}, "r²SCAN": {"distance_along_it_angstrom": [0.0, 1.34, 4.56, 7.0, 9.57, 12.03, 12.46], "uncorrected_energy_eV": [0.0, 0.1, 0.71, 1.0, 1.11, 1.97, 1.92], "lengths_angstrom": {"Ga90–As97": [2.51, 2.5, 2.51, 2.53, 2.53, 2.71, 2.9], "As97–As100": [2.58, 2.74, 4.99, 4.57, 4.63, 3.98, 3.86], "As97–Al127": [3.21, 3.2, 3.51, 3.46, 3.47, 2.87, 2.76], "As97–N243": [3.39, 3.32, 3.75, 4.18, 3.94, 2.48, 2.15], "As100–H246": [3.36, 2.63, 2.28, 1.52, 1.52, 1.53, 1.53], "N243–H246": [1.03, 1.02, 1.04, 3.0, 3.01, 2.69, 2.63]}}}, "hydrogen's_vibrations_in_r²SCAN": {"moving_atoms_with_all_others_held": ["H246"], "harmonic_modes_per_cm": {"start": [1034, 1138, 3169], "top": [591, 739, 2007], "end": [590, 765, 1979]}, "note": "The top's unstable mode needs atoms that are held here, so it isn't among these, and the top's zero-point term keeps a mode too many.", "zero_point_energy_to_add_eV": {"barrier": {"H": -0.124, "D": -0.088}, "reverse_barrier": {"H": 0.0, "D": 0.0}, "reaction_energy": {"H": -0.124, "D": -0.088}}}, "rates": {"about": "Estimates as (kT/h) exp(−barrier/kT), with any zero-point term above, and with no entropy or tunnelling. They are for atoms that already lie as at that end, so the supply of a reactant isn't in them. A barrier under 0.15 eV has none, nor has a path with no top between its ends, or an end that is held or that lies over a dip. The isotope ratio is from the harmonic partition functions of the modes above. An error of 0.1 eV is a factor of 18 at 125 °C, and of 6 at 400 °C.", "forward at 125 °C": {"log10_per_second": {"HSE06": -12.7, "HISS": -14.9, "r²SCAN": -10.3, "r²SCAN+rVV10": -10.1, "RPBE": -7.4}, "spread_in_decades": 7.5, "rate_over_that_with_D_for_every_moving_H": 2.5}, "forward at 400 °C": {"log10_per_second": {"HSE06": -2.0, "HISS": -3.3, "r²SCAN": -0.6, "r²SCAN+rVV10": -0.4, "RPBE": 1.1}, "spread_in_decades": 4.4, "rate_over_that_with_D_for_every_moving_H": 1.6}}, "electrons_in_HSE06": {"gap of GaAs, eV": 1.25, "start": {"iao_charges": {"N243": -0.7, "H244": 0.33, "H245": 0.29, "H246": 0.3, "As97": -0.13, "As100": -0.14}}, "top": {"iao_charges": {"N243": -0.8, "H244": 0.29, "H245": 0.26, "H246": 0.01, "As97": 0.11, "As100": -0.12}, "localised orbitals over the valence edge of GaAs": [{"eV": 0.9, "spin": "both", "filling": 0.0, "largest_shares": {"As97": 0.41, "N243": 0.09, "As102": 0.07}}]}, "end": {"iao_charges": {"N243": -0.73, "H244": 0.3, "H245": 0.27, "H246": 0.01, "As97": 0.11, "As100": -0.14}, "localised orbitals over the valence edge of GaAs": [{"eV": 1.32, "spin": "both", "filling": 0.0, "largest_shares": {"As97": 0.19, "Ga90": 0.14, "N243": 0.04, "As98": 0.04}}]}}, "ends_in_HSE06": {"start": [{"atom": "N243", "bonds_angstrom": {"H244": 1.013, "H245": 1.017, "H246": 1.026, "Al206": 1.95}, "bond_angles_degrees": [104.2, 106.8, 107.4, 108.7, 114.4, 114.7]}, {"atom": "H244", "bonds_angstrom": {"N243": 1.013}}, {"atom": "H245", "bonds_angstrom": {"N243": 1.017}}, {"atom": "H246", "bonds_angstrom": {"N243": 1.026}}, {"atom": "As97", "bonds_angstrom": {"Ga89": 2.506, "Ga90": 2.512, "As100": 2.548}, "bond_angles_degrees": [100.2, 101.9, 102.9]}, {"atom": "As100", "bonds_angstrom": {"Al242": 2.439, "Ga93": 2.499, "As97": 2.548, "Ga92": 2.593}, "bond_angles_degrees": [91.4, 107.0, 111.0, 111.1, 111.4, 124.0]}], "end": [{"atom": "N243", "bonds_angstrom": {"H245": 1.018, "H244": 1.022, "Al206": 2.016, "As97": 2.107}, "bond_angles_degrees": [104.5, 105.4, 106.9, 107.2, 112.8, 119.1]}, {"atom": "H244", "bonds_angstrom": {"N243": 1.022}}, {"atom": "H245", "bonds_angstrom": {"N243": 1.018}}, {"atom": "H246", "bonds_angstrom": {"As100": 1.53}}, {"atom": "As97", "bonds_angstrom": {"N243": 2.107, "Ga89": 2.463, "Al127": 2.754}, "bond_angles_degrees": [80.2, 82.5, 147.1]}, {"atom": "As100", "bonds_angstrom": {"H246": 1.53, "Ga93": 2.468, "Al242": 2.48, "Ga92": 2.558}, "bond_angles_degrees": [87.6, 90.1, 92.0, 113.3, 115.7, 131.0]}]}, "near_atoms_in_HSE06_angstrom": {"start": {"H246": [-2.72, -1.34, 0.89], "As100": [0.58, -0.61, 0.18], "H245": [-1.2, -1.99, 0.97], "As97": [-1.28, 1.12, 0.41], "N243": [-2.13, -2.01, 1.39], "Ga93": [2.54, 0.33, -1.06], "Al242": [0.97, -0.6, 2.59], "As82": [1.1, 1.66, -2.51], "Ga90": [-0.35, 2.96, -1.02], "Ga92": [-0.23, -2.69, -1.15], "H244": [-2.55, -2.91, 1.19], "As83": [-1.8, -1.36, -2.47], "O155": [-0.66, -0.51, 3.29], "Ga89": [-3.08, 0.19, -1.06], "O188": [2.07, 0.76, 3.2], "Al127": [-1.78, 1.0, 3.58], "Al206": [-2.14, -1.81, 3.33], "O183": [-0.54, 2.43, 3.39], "O189": [1.76, -2.16, 3.08], "O238": [-1.05, -3.46, 3.37], "O193": [-3.24, -0.2, 3.49], "As99": [-1.12, -4.84, -0.01], "H105": [-1.46, -4.6, 1.44], "As104": [-5.02, -0.6, 0.23], "Al140": [-4.67, -1.0, 2.55], "O176": [-3.0, 2.41, 3.74], "O133": [-3.9, -2.51, 3.13], "Al210": [-1.7, -5.01, 3.96], "O168": [-4.86, -4.79, 2.83]}, "top, those over 0.1 Å from the start": {"H246": [0.0, 0.0, 0.0], "As100": [1.04, -1.09, 0.25], "H245": [-1.12, -1.36, 0.93], "As97": [-2.19, 1.26, 0.7], "N243": [-2.02, -1.17, 1.34], "Ga93": [2.66, 0.21, -1.09], "Al242": [1.09, -0.58, 2.67], "As82": [0.99, 1.54, -2.31], "Ga90": [-0.57, 2.81, -0.8], "Ga92": [-0.3, -2.84, -1.04], "H244": [-2.7, -1.63, 0.74], "As83": [-1.85, -1.38, -2.31], "O155": [-0.55, -0.35, 3.3], "Ga89": [-3.44, 0.09, -1.07], "Al206": [-2.06, -1.69, 3.21], "O189": [1.88, -2.13, 3.19], "O238": [-0.97, -3.37, 3.29], "O193": [-3.26, -0.11, 3.55], "As99": [-1.27, -4.89, 0.07], "H105": [-1.73, -4.56, 1.47], "As104": [-5.26, -0.74, 0.25], "O176": [-2.97, 2.5, 3.79], "O133": [-3.78, -2.48, 3.04], "Al210": [-1.67, -4.91, 3.9]}, "end, those over 0.1 Å from the start": {"H246": [0.06, -0.06, -0.01], "As100": [1.08, -1.16, 0.26], "H245": [-1.08, -1.44, 0.93], "As97": [-2.09, 0.95, 0.81], "N243": [-1.96, -1.1, 1.3], "Ga93": [2.69, 0.16, -1.08], "Al242": [1.1, -0.57, 2.67], "As82": [1.03, 1.48, -2.33], "Ga90": [-0.47, 2.75, -0.82], "Ga92": [-0.29, -2.88, -1.04], "H244": [-2.69, -1.54, 0.73], "As83": [-1.85, -1.41, -2.3], "O155": [-0.54, -0.34, 3.31], "Ga89": [-3.44, 0.08, -1.06], "Al127": [-1.77, 1.14, 3.54], "Al206": [-2.04, -1.65, 3.24], "O183": [-0.51, 2.55, 3.37], "O189": [1.89, -2.1, 3.23], "O238": [-0.98, -3.33, 3.28], "O193": [-3.25, -0.11, 3.55], "As99": [-1.26, -4.93, 0.08], "H105": [-1.7, -4.61, 1.49], "As104": [-5.23, -0.8, 0.25], "O176": [-2.98, 2.53, 3.77], "O133": [-3.74, -2.46, 3.03], "Al210": [-1.68, -4.87, 3.89]}}, "in_a_second_code_eV": {"about": "r²SCAN single points on the same structures, over the start and uncorrected.", "VASP 6.6.1": {"top": 1.97, "end": 1.92}, "our DFT code": {"top": 1.97, "end": 1.92}}, "run_times": ["r²SCAN relaxation in our DFT code (242 atoms): 146 s on 16 vCPUs (AMD EPYC).", "r²SCAN single point with a search for lower states in our DFT code, 5 runs (242 to 246 atoms): 100 to 285 s each on 32 vCPUs (AMD EPYC).", "searches for saddles and their ends with a learned potential, and not DFT (246 atoms): 113 s on one shared H100.", "r²SCAN single point in our DFT code, 7 runs (246 atoms): 57 to 78 s each on 16 vCPUs (AMD EPYC).", "r²SCAN relaxation of a reaction's end in our DFT code, 12 runs (246 atoms): 181 to 428 s each on 16 vCPUs (AMD EPYC, Intel Xeon, Intel Xeon 6975P-C).", "search of the reaction's routes with the learned potential PET-MAD (246 atoms): 751 s on 16 vCPUs (Intel Xeon).", "r²SCAN elastic band in our DFT code (246 atoms): 1,082 s on 32 vCPUs (AMD EPYC).", "HSE06 relaxation in our DFT code (242 atoms): 32 s on one H200.", "HSE06 single point with a search for lower states in our DFT code (242 atoms): 48 s on one H200.", "HSE06 relaxation of a reaction's end in our DFT code, 2 runs (246 atoms): 320 to 426 s each on 32 vCPUs (AMD EPYC, Intel Xeon).", "HSE06 elastic band in our DFT code (246 atoms): 187 s on one H100.", "HSE06 single point with a search for lower states in our DFT code, 4 runs (246 atoms): 48 to 70 s each on one H100.", "HISS single point with a search for lower states in our DFT code, 4 runs (246 atoms): 64 to 101 s each on one H100.", "HISS single point with a search for lower states in our DFT code (242 atoms): 74 s on one H200.", "RPBE single point with a search for lower states in our DFT code, 5 runs (242 to 246 atoms): 71 to 111 s each on 32 vCPUs (AMD EPYC).", "r²SCAN+rVV10 single point with a search for lower states in our DFT code, 5 runs (242 to 246 atoms): 98 to 387 s each on 32 vCPUs (AMD EPYC).", "r²SCAN displacements of hydrogen in our DFT code, 3 runs (246 atoms): 200 to 259 s each on 16 vCPUs (AMD EPYC)."]}